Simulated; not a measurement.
{"formula": "LaY5Al3", "space_group": "P-62m", "property": "relaxed structure and formation energy", "method": {"name": "r²SCAN", "program": "dft", "known_error": "On alloys and other crystals with few anions or none in our tests, it missed measured formation enthalpies by 0.05 eV per atom and volumes by 1.5% on average. Its competing phases and elements may have used any of our builds. Put on one zero, their energies agreed within 0.13 meV per atom in nine of ten, but about one magnetic run in fifty ended in another state."}, "notes": ["A learned potential took the relaxation's first steps, and DFT finished it. No distortion of lower symmetry was looked for, except any that an order of spins or orbitals brings, so the crystal may be unstable against one.", "The hull is built from a list of measured and predicted phases of these elements, in the same method. Most of those were relaxed by a learned potential and then loosely by DFT, which in a few left the potential's cell as it was.", "In our tests the cohesive energies of 22 transition metals missed by 0.4 eV per atom on average, and a compound carries its elements' errors in proportion.", "The states at the Fermi level are averaged over about 0.1 eV.", "A label such as Y1 counts that element's sites, in the structure's order.", "The formation energy is relative to double hcp La, hcp Y (ferromagnetic in r²SCAN, unlike the real metal; the moments lower that metal by about 40 meV per Y atom) and fcc Al."], "caution": "Some of these results are doubtful; see the notes after them.", "values": {"formation_energy_eV_per_atom": -0.312, "energy_above_hull_meV_per_atom": 25, "cohesive_energy_eV_per_atom": 4.23, "band_gap_eV": 0.0, "states_at_fermi_level_per_eV_per_atom": 0.81, "unenhanced_sommerfeld_coefficient_mJ_per_K2_per_mol_of_atoms": 1.9, "density_g_per_cm3": 4.5, "volume_Å3_per_atom": 27.26, "magnetic_order": "ferromagnetic", "kind_of_order_is_decided_in_this_method": false, "net_moment_μB_per_formula_unit": 1.89, "dimensions_of_bonding": 3, "is_polar": false, "nearest_neighbours_Å": {"Y–Al": 2.99, "La–La": 3.0, "Y–Y": 3.25}, "neighbours": {"La": "2 La at 3.00 and 3.72 Å, 6 Al (3 at 3.42 and 3 at 3.75 Å) and 6 Y (3 at 3.44 and 3 at 3.46 Å)", "Y1": "5 Al (1 at 2.99, 2 at 3.10 and 2 at 3.36 Å), 2 La at 3.46 Å and 4 Y at 3.49 Å", "Y2": "5 Al (1 at 3.03, 2 at 3.09 and 2 at 3.37 Å), 2 La at 3.44 Å and 4 Y at 3.54 Å", "Y3": "8 Y at 3.25 to 3.54 Å and 6 Al (3 at 3.38 and 3 at 3.51 Å)", "Al1": "9 Y at 2.99 to 3.51 Å and 2 La at 3.42 Å", "Al2": "9 Y at 3.03 to 3.38 Å and 2 La at 3.75 Å"}, "lowest_mixture_of_other_formulas": [{"formula": "Y2Al", "space_group": "Pnma", "share_of_atoms": 0.667, "formation_energy_eV_per_atom": -0.336, "structure_is_from": "the Materials Project"}, {"formula": "Y3Al2", "space_group": "I4/mcm", "share_of_atoms": 0.185, "formation_energy_eV_per_atom": -0.4, "structure_is_by_analogy": true}, {"formula": "La3Al", "space_group": "P6_3/mmc", "share_of_atoms": 0.148, "formation_energy_eV_per_atom": -0.259, "structure_is_from": "the Materials Project"}], "energy_above_that_mixture_meV_per_atom": 25}, "structure": {"cell": {"a": 9.18, "c": 6.723}, "sites": [["La", "2e", 0, 0, 0.2235], ["Y", "3f", 0.3398, 0, 0], ["Y", "3g", 0.6847, 0, 0.5], ["Y", "4h", "1/3", "2/3", 0.2581], ["Al", "3f", 0.6653, 0, 0], ["Al", "3g", 0.3549, 0, 0.5]], "relaxed_in": "r²SCAN", "before_relaxation": {"source": "a calculated one from the Alexandria database", "space_group": "P6_3/mcm", "cell": {"a": 9.187, "c": 6.701}, "sites": [["La", "2b", 0, 0, 0], ["Y", "4d", "1/3", "2/3", 0], ["Y", "6g", 0.3306, 0, 0.25], ["Al", "6g", 0.658, 0, 0.25]]}}, "notes_on_the_results": {"notes": ["The crystal's relaxation began in space group P6_3/mcm with 18 atoms in the primitive cell, and didn't keep that symmetry.", "Another structure of this formula, one from Alexandria in space group P6_3/mcm, lies 6 meV per atom above the crystal.", "The magnetic order is undecided, since the lowest states are too close to rank with confidence. DFT often gives a metal weak moments that the real one lacks, so this one's may not be real."]}, "run_times": {"relaxation_and_ground_state": ["The learned potential PET-MAD, first guess at the structure, which DFT may not use (18 atoms): 22 s on 4 vCPUs (AMD EPYC).", "r²SCAN single point, 2 runs (18 atoms): 15 s (150 k-points, light settings) and 36 s (36 k-points, spin-polarised) on 4 vCPUs (AMD EPYC).", "r²SCAN single point, 13 runs (spin-polarised): from 14 s (18 atoms, 150 k-points, light settings) to 3.2 min (36 atoms, 144 k-points) on 16 vCPUs (AMD EPYC), summing to 14 min.", "r²SCAN relaxation, 4 runs (spin-polarised): from 27 s (18 atoms, 96 k-points, 5 steps) to 3.0 min (36 atoms, 48 k-points, 9 steps) on 16 vCPUs (AMD EPYC), summing to 7.5 min.", "r²SCAN single point (36 atoms, 108 k-points, spin-polarised, light settings): 4.2 min on 16 vCPUs (AMD EPYC).", "r²SCAN single point with band energies (18 atoms, 288 k-points, bands at 68 k-points, spin-polarised): 69 s on 16 vCPUs (AMD EPYC).", "Together these used 7.4 vCPU-hours."]}}